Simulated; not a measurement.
{"material": "amorphous SiO₂/largely crystalline HfO₂ with an oxide layer of 75% Ba and 25% Ag", "family": "dipole layers between amorphous silica and largely crystalline hafnia", "design": {"dopant": "Ba", "codopant": "Ag", "share": 25}, "added_cations_1e14_per_cm2": {"Ag": 1.81, "Ba": 5.44}, "method": "Learned potentials made this structure. NEP89 quenched the two films, and PET-MAD relaxed them, and then, with every mass set to 25 u, melted the middle of the stack at 5000 K, held it at 3200 K for 4.5 ps, cooled it to 1400 K in 9 ps and then to 100 K, and relaxed it. r²SCAN at 500 eV (PAW, Γ point, dipole correction) then relaxed it for up to 12 steps, towards 0.12 eV/Å. Atoms tagged 0 stayed where the potentials put them, and those tagged 2 moved as one body. The undoped stacks' and crystalline oxides' values were calculated beforehand in the DFT code, with the same PAW files. A threshold shift is the vacuum step of a blank, which is the same stack with a layer of HfO₂, less this stack's.", "check_against_measurements": "This method missed its check: for six elements, differences between mean shifts were 0.32 V off, where 0.25 was allowed and predicting no change gives 0.44. That supports a large change's direction, and not its size. The other quantities are unchecked. No measured shift was compared for Ag. No measured shift was compared for Ba.", "limits": "There is no silicon channel, gate metal or fixed charge, and the layer was put at the interface by hand. The potentials have no explicit long-range electrostatics. PET-MAD's energies favour large dipoles more than r²SCAN's do, so it probably exaggerates differences between layers. The slab's free faces can set its gap. The melt's height is fixed by an assumed volume for each oxide, which the added thickness mostly repeats.", "note": "This is one small glass. Its step scatters from glass to glass by 0.6 to 1.2 V, depending on the layer, so only the mean of many is a prediction. A state's shares are as the DFT code divides it among the atoms, and another division would give other shares.", "zero_of_the_shifts": "The blank only adds HfO₂ to HfO₂, which should shift nothing, yet its vacuum step lies 0.26 ± 0.05 V from that of the stack with no layer, for an unknown cause. So the zero of these shifts is unsure by about that much, and those from the blank were mostly more negative than the measured ones.", "threshold_shift_of_all_cells_V": {"mean": -1.365, "standard_error": 0.095, "cells": 126, "mean_from_the_stack_with_no_layer": -1.102}, "r2SCAN": {"vacuum_step_hafnia_less_silica_eV": -1.423, "slab_gap_eV": 3.353, "highest_filled_state_shares": {"O": 0.57, "Si": 0.0, "Hf": 0.01, "Ba": 0.01, "Ag": 0.4}, "lowest_empty_state_shares": {"O": 0.44, "Si": 0.04, "Hf": 0.03, "Ba": 0.07, "Ag": 0.43}, "threshold_shift_V": 0.425, "largest_force_left_eV_per_angstrom": 0.072, "dopants": {"Ag": {"effective_coordination_number": 2.82, "oxygen_bond_angstrom": 2.217, "share_of_its_oxygens_on_Si": 0.67, "share_of_its_oxygens_on_Hf": 0.33}, "Ba": {"effective_coordination_number": 4.98, "oxygen_bond_angstrom": 2.669, "share_of_its_oxygens_on_Si": 0.38, "share_of_its_oxygens_on_Hf": 0.62}}, "Si_O_Si_bridges": 45, "oxygens_on_one_Si": 6, "O_O_bonds": 0}, "structure_from_the_learned_potentials": {"cell_angstrom": [10.5, 10.5, 30.0], "elements": "O O Si Si Si Si O Si O O O Si O O O O O O O O Si Si Si Si O O O O O O O Si O O O O O O Si O Si O O O Si Si Si Si O O Si Si Si O O O Si O O O O O O Si Si Si O O O O O O Hf O O O Hf O Hf O O Hf Hf O Hf O O O O Hf O Hf Hf O O O O O O O O O O O O O O O O Hf O O Hf Hf O Hf O O O O Hf Hf Hf O Hf Hf Hf Hf O O O O O O Hf O O O O Hf Hf O O Hf O O O Ba O O Ba Ag Ba O Ag Ba Ba Ba O", "tags": "010000111110011101010010010000100010011011011011111011111011000100110000112111222221222122211122112221212111111212222112121212211211222112112121111111111111111", "positions_angstrom": [[1.488, 1.186, 7.208], [3.466, 1.482, 10.016], [5.208, 3.607, 6.552], [2.001, 6.512, 8.773], [0.108, 1.765, 7.902], [2.524, 10.424, 6.982], [9.189, 2.962, 11.21], [8.192, 0.539, 12.543], [2.741, 4.002, 10.434], [3.725, 2.533, 12.39], [7.378, 1.926, 12.889], [10.142, 4.735, 8.202], [2.964, 9.984, 8.501], [9.611, 8.683, 10.583], [4.559, 9.684, 10.585], [8.34, 10.077, 13.831], [0.076, 7.246, 5.408], [5.696, 9.179, 12.904], [6.92, 10.474, 6.421], [2.856, 9.353, 12.674], [5.449, 0.636, 6.754], [6.545, 5.991, 6.694], [3.875, 3.816, 13.378], [3.738, 6.014, 6.417], [5.057, 3.62, 8.168], [6.751, 3.849, 10.155], [7.717, 6.801, 5.938], [5.443, 2.107, 6.075], [2.614, 6.814, 5.584], [1.752, 9.341, 6.05], [2.415, 6.665, 10.366], [5.653, 4.68, 9.232], [9.348, 0.839, 7.393], [1.266, 7.563, 7.777], [7.118, 7.963, 10.896], [9.539, 5.99, 7.382], [3.376, 6.123, 8.002], [4.648, 7.406, 11.851], [8.268, 4.149, 10.628], [9.103, 8.836, 6.523], [4.258, 9.01, 12.028], [0.112, 1.563, 9.506], [10.342, 3.314, 7.422], [6.857, 6.703, 13.342], [6.83, 2.925, 14.077], [9.23, 7.217, 6.338], [2.813, 2.512, 11.055], [6.237, 7.719, 12.218], [4.793, 5.452, 10.305], [9.051, 4.603, 9.333], [10.353, 1.865, 11.076], [4.172, 0.146, 9.38], [3.343, 5.427, 10.976], [7.882, 4.23, 14.164], [8.317, 5.3, 11.755], [3.422, 5.208, 12.588], [8.157, 5.625, 13.321], [7.96, 9.428, 8.618], [1.325, 2.202, 11.624], [7.642, 10.464, 11.112], [6.523, 4.466, 6.126], [3.907, 4.44, 5.989], [3.986, 0.092, 6.235], [8.135, 9.138, 10.238], [1.427, 7.761, 6.16], [8.323, 10.082, 7.191], [5.464, 3.768, 13.734], [2.992, 3.804, 14.688], [5.176, 6.732, 6.227], [1.083, 5.178, 8.813], [6.45, 5.825, 8.344], [5.37, 0.556, 8.374], [7.478, 1.3, 20.454], [4.078, 5.752, 18.904], [7.506, 4.248, 22.769], [7.702, 8.027, 18.7], [5.656, 9.283, 18.637], [9.289, 5.518, 20.913], [7.507, 8.029, 24.148], [0.512, 6.783, 22.567], [4.007, 4.254, 22.779], [5.757, 5.365, 23.052], [4.005, 8.032, 24.154], [0.028, 0.507, 18.68], [5.757, 0.121, 23.061], [0.507, 4.253, 22.778], [9.256, 1.483, 24.541], [5.728, 5.614, 20.902], [2.256, 1.488, 24.548], [4.006, 2.784, 24.172], [5.757, 1.485, 24.538], [0.365, 6.888, 20.496], [7.523, 6.824, 20.382], [0.848, 3.29, 19.694], [2.257, 9.18, 24.585], [2.257, 3.933, 24.592], [3.693, 3.199, 19.536], [2.399, 4.291, 17.204], [9.253, 3.929, 24.59], [0.51, 9.507, 22.768], [3.999, 1.535, 22.585], [5.88, 8.099, 20.4], [2.255, 6.738, 24.532], [4.616, 0.525, 18.601], [7.505, 1.531, 22.583], [1.81, 7.309, 16.401], [9.509, 3.693, 17.186], [9.172, 8.034, 20.72], [5.498, 4.189, 17.209], [5.632, 4.347, 19.094], [7.574, 0.117, 18.8], [3.995, 6.783, 22.568], [9.283, 9.364, 19.154], [0.509, 8.03, 24.153], [5.759, 9.176, 24.58], [2.257, 0.126, 23.066], [7.507, 9.503, 22.762], [0.827, 8.509, 19.432], [9.889, 8.93, 17.189], [4.005, 9.508, 22.769], [1.427, 8.862, 17.469], [0.507, 2.784, 24.173], [4.161, 1.404, 20.317], [9.258, 6.733, 24.52], [0.408, 1.459, 20.34], [9.257, 5.364, 23.052], [2.256, 5.37, 23.057], [4.143, 7.062, 20.414], [5.743, 0.247, 20.988], [5.76, 3.93, 24.591], [8.957, 2.603, 20.054], [2.278, 0.701, 20.803], [5.755, 6.736, 24.519], [0.508, 1.535, 22.586], [7.507, 2.782, 24.169], [2.26, 5.972, 20.83], [9.28, 0.205, 20.948], [9.256, 9.174, 24.578], [7.557, 5.25, 18.974], [9.439, 4.254, 19.033], [9.258, 0.12, 23.062], [3.771, 8.414, 18.983], [7.505, 6.777, 22.565], [2.27, 4.584, 19.057], [9.819, 0.758, 12.142], [9.382, 6.38, 14.019], [6.692, 2.018, 15.393], [0.686, 4.873, 15.511], [6.076, 2.635, 20.04], [5.806, 8.621, 16.785], [8.965, 1.244, 16.519], [2.675, 9.873, 14.663], [4.123, 6.19, 16.238], [2.191, 10.416, 16.54], [6.371, 9.96, 15.093], [0.147, 8.556, 12.687], [4.027, 2.152, 16.521], [8.043, 7.235, 16.374], [0.409, 5.728, 18.827]]}, "structure_after_r2SCAN": {"cell_angstrom": [10.5, 10.5, 30.0], "elements": "O O Si Si Si Si O Si O O O Si O O O O O O O O Si Si Si Si O O O O O O O Si O O O O O O Si O Si O O O Si Si Si Si O O Si Si Si O O O Si O O O O O O Si Si Si O O O O O O Hf O O O Hf O Hf O O Hf Hf O Hf O O O O Hf O Hf Hf O O O O O O O O O O O O O O O O Hf O O Hf Hf O Hf O O O O Hf Hf Hf O Hf Hf Hf Hf O O O O O O Hf O O O O Hf Hf O O Hf O O O Ba O O Ba Ag Ba O Ag Ba Ba Ba O", "tags": "010000111110011101010010010000100010011011011011111011111011000100110000112111222221222122211122112221212111111212222112121212211211222112112121111111111111111", "positions_angstrom": [[1.488, 1.186, 7.208], [3.466, 1.478, 9.995], [5.208, 3.607, 6.552], [2.001, 6.512, 8.773], [0.108, 1.765, 7.902], [2.524, 10.424, 6.982], [9.255, 3.087, 11.28], [8.228, 0.569, 12.535], [2.731, 4.006, 10.414], [3.828, 2.571, 12.31], [7.39, 1.95, 12.893], [10.142, 4.735, 8.202], [2.964, 9.984, 8.501], [9.702, 8.809, 10.513], [4.63, 9.686, 10.553], [8.385, 10.042, 13.766], [0.076, 7.246, 5.408], [5.769, 9.284, 12.909], [6.92, 10.474, 6.421], [2.962, 9.441, 12.653], [5.449, 0.636, 6.754], [6.545, 5.991, 6.694], [3.874, 3.809, 13.363], [3.738, 6.014, 6.417], [5.057, 3.62, 8.168], [6.761, 3.885, 10.189], [7.717, 6.801, 5.938], [5.443, 2.107, 6.075], [2.614, 6.814, 5.584], [1.752, 9.341, 6.05], [2.417, 6.67, 10.369], [5.653, 4.68, 9.232], [9.348, 0.839, 7.393], [1.266, 7.563, 7.777], [7.224, 8.04, 10.931], [9.539, 5.99, 7.382], [3.376, 6.123, 8.002], [4.763, 7.461, 11.883], [8.282, 4.219, 10.644], [9.103, 8.836, 6.523], [4.355, 9.062, 12.014], [0.085, 1.624, 9.513], [10.342, 3.314, 7.422], [6.969, 6.84, 13.394], [6.918, 3.044, 14.041], [9.23, 7.217, 6.338], [2.847, 2.519, 11.033], [6.341, 7.824, 12.251], [4.782, 5.467, 10.287], [9.037, 4.598, 9.313], [10.374, 1.945, 11.087], [4.172, 0.146, 9.38], [3.34, 5.416, 10.964], [7.952, 4.334, 14.039], [8.333, 5.439, 11.702], [3.45, 5.224, 12.576], [8.266, 5.757, 13.286], [7.96, 9.428, 8.618], [1.374, 2.19, 11.618], [7.695, 10.544, 11.081], [6.523, 4.466, 6.126], [3.907, 4.44, 5.989], [3.986, 0.092, 6.235], [8.199, 9.21, 10.229], [1.427, 7.761, 6.16], [8.323, 10.082, 7.191], [5.457, 3.766, 13.808], [2.886, 3.702, 14.579], [5.176, 6.732, 6.227], [1.083, 5.178, 8.813], [6.45, 5.825, 8.344], [5.37, 0.556, 8.374], [8.038, 1.929, 20.302], [4.664, 6.394, 18.751], [8.082, 4.878, 22.606], [8.309, 8.607, 18.487], [6.172, 9.915, 18.556], [9.881, 6.139, 20.754], [8.083, 8.659, 23.985], [1.087, 7.413, 22.404], [4.582, 4.884, 22.616], [6.333, 5.995, 22.89], [4.581, 8.662, 23.991], [0.611, 1.128, 18.517], [6.333, 0.751, 22.898], [1.083, 4.883, 22.616], [9.832, 2.114, 24.378], [6.305, 6.228, 20.749], [2.832, 2.118, 24.385], [4.582, 3.414, 24.009], [6.333, 2.116, 24.376], [0.925, 7.515, 20.324], [8.101, 7.43, 20.188], [1.431, 3.908, 19.5], [2.833, 9.811, 24.422], [2.832, 4.563, 24.429], [4.245, 3.822, 19.322], [3.008, 5.071, 17.016], [9.829, 4.559, 24.427], [1.085, 10.137, 22.606], [4.575, 2.165, 22.422], [6.475, 8.702, 20.24], [2.831, 7.368, 24.369], [5.13, 1.146, 18.488], [8.081, 2.161, 22.42], [2.292, 8.001, 16.175], [10.062, 4.29, 17.052], [9.731, 8.654, 20.564], [6.074, 4.82, 17.038], [6.195, 4.964, 18.914], [8.104, 0.737, 18.646], [4.57, 7.413, 22.405], [9.816, 9.972, 18.989], [1.084, 8.661, 23.99], [6.335, 9.806, 24.417], [2.833, 0.756, 22.903], [8.083, 10.133, 22.599], [1.32, 9.105, 19.189], [10.387, 9.697, 16.938], [4.581, 10.138, 22.606], [1.896, 9.548, 17.249], [1.082, 3.414, 24.01], [4.724, 2.056, 20.178], [9.834, 7.364, 24.358], [0.974, 2.087, 20.167], [9.832, 5.994, 22.89], [2.832, 6.001, 22.894], [4.724, 7.67, 20.285], [6.31, 0.862, 20.824], [6.336, 4.56, 24.428], [9.526, 3.208, 19.868], [2.843, 1.336, 20.657], [6.331, 7.366, 24.356], [1.084, 2.166, 22.423], [8.082, 3.412, 24.006], [2.826, 6.594, 20.664], [9.842, 0.819, 20.774], [9.831, 9.804, 24.415], [8.125, 5.811, 18.862], [10.008, 4.883, 18.888], [9.834, 0.75, 22.899], [4.308, 9.064, 18.941], [8.081, 7.407, 22.402], [2.841, 5.245, 18.89], [9.844, 0.839, 12.153], [9.522, 6.526, 13.91], [6.925, 2.232, 15.424], [1.157, 5.495, 15.424], [6.627, 3.252, 19.892], [6.205, 9.18, 16.727], [9.391, 1.941, 16.468], [3.071, 10.394, 14.51], [4.707, 6.936, 16.147], [2.775, 11.078, 16.398], [6.11, 10.586, 14.964], [0.36, 8.721, 12.537], [4.378, 2.768, 16.533], [8.497, 8.289, 15.881], [0.978, 6.348, 18.66]]}, "run_times": ["melt and quench of 2 cells with the learned potential PET-MAD, 64 runs (159 atoms): 2,078 to 5,082 s each on 4 vCPUs (AMD EPYC, Intel Xeon).", "r²SCAN relaxation, 126 runs (159 atoms): 127 to 819 s each on 16 vCPUs (AMD EPYC, Intel Xeon).", "HSE06 single point, 4 runs (159 atoms): 568 to 1,014 s each on 16 vCPUs (AMD EPYC, Intel Xeon)."]}